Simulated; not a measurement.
{"formula": "Sr6Bi2PSe", "space_group": "P2_1/c", "property": "Bader charges", "method": {"name": "r²SCAN+rVV10, with Bader's analysis of the density", "program": "our DFT code", "known_error": "In our tests on over 100 crystals, our DFT code's and VASP's mean charges of an element differed by 0.01 e in the median, and by about 0.3 e at most, in perchlorates, where our DFT code's match a calculation with all the electrons."}, "notes": ["A Bader charge is not an oxidation state: in a salt it's usually smaller, and in an alloy it also counts how the atoms share the space.", "Our own script averages the atoms' charges, and gives any maximum of the density on a bond between two like atoms of a non-metal or metalloid to those atoms.", "Electrons between the atoms, as in an electride, count as an atom's unless the density has a maximum there.", "The values leave out spin–orbit coupling."], "caution": "The crystal's structure or ground state is in some doubt; see the notes after the results.", "values": {"mean_charges_e": {"Sr": 1.36, "Bi": -2.17, "P": -2.17, "Se": -1.66}, "mean_basin_volumes_Å3": {"Sr": 23.7, "Bi": 69.1, "P": 44.8, "Se": 44.1}}, "structure": {"cell": {"a": 7.641, "b": 8.651, "c": 13.505, "beta": 124.2}, "sites": [["Sr", "4e", 0.1185, 0.0459, 0.2456], ["Sr", "4e", 0.2347, 0.6971, 0.0612], ["Sr", "4e", 0.3789, 0.1834, 0.0613], ["Bi", "4e", 0.2896, 0.0944, 0.7479], ["P", "2a", 0, 0, 0], ["Se", "2d", 0.5, 0, 0.5]], "relaxed_in": "r²SCAN+rVV10", "starting_structure": "a calculated one from the Alexandria database"}, "ground_state": {"method": "r²SCAN+rVV10", "program": "our DFT code", "energy_above_hull_meV_per_atom": 88, "magnetic_order": "ferromagnetic", "kind_of_order_is_decided_in_this_method": false}, "notes_on_the_results": {"notes": ["The remaining notes are on the crystal's structure and ground state.", "DFT often gives a metal weak moments that the real one lacks, so this one's may not be real."]}, "run_times": {"this_property": ["Our DFT code, r²SCAN+rVV10 single point with Bader charges (20 atoms, 120 k-points, spin-polarised): 3.8 min on 16 vCPUs (Intel Xeon)."]}}